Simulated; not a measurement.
{"formula": "Li4SrP2", "space_group": "R-3m", "property": "point defect", "of": {"defect": "C on P's site"}, "method": {"name": "HSE06 supercell at one k-point, with the atoms held where r²SCAN left them after a search in PBEsol, and corrected for its size", "program": "VASP 6.6.1, with our DFT code for the band gap and the permittivities, and pydefect 0.10.1 for the correction"}, "notes": ["Charges from +1 to −1 were calculated, in a supercell of 49 atoms whose images lie 10.2 Å apart. There, at one mean-value k-point, away from Γ, VASP relaxed ten defect structures with PBEsol, and then, with r²SCAN, the best at each charge that the defect held. A relaxation stops, often at its first step in the second functional, once it is predicted to gain under 4 meV more in the first or 8 meV in the second, and that gain is counted. One that runs out of steps may have up to 50 meV left. The size correction (after Kumagai and Oba) uses a static permittivity of 13.2 to 17.6 by axis.", "Each charge's spin was chosen at a k-point that splits degenerate levels, and in PBEsol unless another came close there, so a higher one may be the true one. Only the nearest neighbours are listed, so longer bonds may be left out.", "The remaining notes are on the crystal's structure and ground state.", "The gap in r²SCAN is typically 20 to 30% too narrow, by our tests."], "structure": {"cell": {"a": 4.284, "c": 23.526}, "sites": [["Li", "6c", 0, 0, 0.1377], ["Li", "6c", 0, 0, 0.4298], ["Sr", "3a", 0, 0, 0], ["P", "6c", 0, 0, 0.2458]], "relaxed_in": "r²SCAN", "starting_structure": "a calculated one from the Materials Project"}, "values": {"host_band_gap_eV": 1.65, "stable_charges": [1, 0, -1], "transition_levels": [{"charges": "+1/0", "above_valence_band_eV": 0.32, "below_conduction_band_eV": 1.33}, {"charges": "0/-1", "above_valence_band_eV": 0.91, "below_conduction_band_eV": 0.74}]}, "ground_state": {"method": "r²SCAN", "program": "our DFT code", "energy_above_hull_meV_per_atom": 0, "magnetic_order": "none"}, "notes_on_the_results": {"notes": ["VASP then ran HSE06 on three of the defect's structures and on the perfect cell, with the atoms held. Those are the states that were stable in r²SCAN or might become so, and the hybrid hasn't tested any other charge. The valence-band top is the perfect cell's highest level, moved by r²SCAN's step from its k-point to the true top, and the gap of 1.7 eV is HSE06's by our DFT code.", "As the Fermi level rises through the gap, the defect's charge goes from +1 to 0, then −1. (+1/0) lies 0.32 eV above the valence-band top and 1.33 eV below the conduction-band bottom. (0/−1) lies 0.91 eV above the valence-band top and 0.74 eV below the conduction-band bottom.", "Counting from the valence-band top, the study from r²SCAN's energies, in the same gap, has (+1/0) at 0.34 eV; (0/−1) at 0.97 eV.", "At a charge of −1, it has 7 Li at 2.20 to 2.76 Å and 3 Sr at 3.05 to 3.11 Å, where P had 7 Li at 2.48 to 2.74 Å and 3 Sr at 3.22 Å. At a charge of 0, with one unpaired electron and 68% of the atoms' spin on one C, it has 7 Li at 2.23 to 2.81 Å and 3 Sr at 3.17 to 3.21 Å, where P had 7 Li at 2.48 to 2.74 Å and 3 Sr at 3.22 Å. At a charge of +1, with two unpaired electrons and 73% of the atoms' spin on one C, it has 7 Li at 2.28 to 2.77 Å and 2 Sr at 3.41 Å, where P had 7 Li at 2.48 to 2.74 Å and 3 Sr at 3.22 Å (of which 1 Sr is now 3.46 Å away)."], "on_the_method": {"known_error": "Only two deep acceptors' levels were checked, which were 0.06 and 0.13 eV deeper than measured."}}, "run_times": {"this_property": ["Our DFT code, r²SCAN single point (7 atoms, 81 k-points): 5 s on 4 vCPUs (AMD EPYC).", "Our DFT code, HSE06 single point with band energies (7 atoms, 196 k-points, bands at 1 k-point): 28 s on 16 vCPUs (Intel Xeon).", "Our DFT code, r²SCAN single point with band energies (7 atoms, 196 k-points, bands at 4 k-points): 3 s on 4 vCPUs (AMD EPYC).", "Our DFT code, r²SCAN DFPT Γ-point phonons, permittivity and Born charges with their ground state (7 atoms, 196 k-points, further k-points of its own for the field's response): 18 s on 16 vCPUs (AMD EPYC).", "pydefect, finite-size charge corrections, 11 runs: 2 to 5 s each on 4 vCPUs (Intel Xeon), summing to 29 s.", "Its runs, timed or not, include those on the perfect crystal, and the semilocal search for the defect's structures."]}}